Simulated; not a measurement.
{"formula": "Co3Ga", "space_group": "Pmmn", "property": "surface energy and work function", "of": {"face": "(1 0 0)", "termination": "Co3Ga, with Co3Ga at 2.08 Å beneath it as cut"}, "method": {"name": "r²SCAN on a slab", "program": "dft", "known_error": "In our r²SCAN tests on four faces of Fe and Ni, work functions were 0.25 to 1.0 eV too low, and Fe's mean surface energy matched measurement; other magnets' are untested."}, "notes": ["The slab was started in the crystal's magnetic order, and no other was tried at the face.", "The surface stress is rough: in our test on one face of a metal, it went from 0.8 to 1.9 N/m with the mesh and the thickness.", "The moments are sizes, for each element's outermost atoms, however deep those lie. Each is within a sphere whose radius is about 0.4 of its atom's shortest bond, so a change in that bond at the face changes the value by that alone.", "The cut breaks 27.5 Co–Co (2.51 to 2.55 Å) and 27.5 Co–Ga (2.53 to 2.54 Å) bonds per nm², for the two new faces together.", "The slab is bare and stoichiometric. A learned potential (PET-OMat) chose its cut and starting positions, from which r²SCAN relaxed it. A reconstruction may have been missed, and no other thickness was tried.", "The remaining notes are on the crystal's structure and ground state.", "r²SCAN puts the magnetic metals Cr, Fe and Co too low in energy beside many of their compounds, so one that has been made can seem unstable, most of all where that element is among its competing phases.", "r²SCAN can give a metal moments that are too large, or that the real one lacks, and can choose the wrong order."], "values": {"surface_energy_J_per_m2": 1.66, "work_function_eV": 4.9, "tensile_surface_stress_averaged_over_directions_N_per_m": 3.0, "outer_atoms_move_out_from_slab_middle_A": {"Co": -0.08, "Ga": 0.27}, "moment_within_spheres_of_topmost_atoms_μB": {"Co": 1.9}, "their_moment_within_spheres_in_the_crystal_μB": {"Co": 1.75}}, "structure": {"origin_choice": 2, "cell": {"a": 4.163, "b": 4.951, "c": 4.408}, "sites": [["Co", "2a", 0.25, 0.25, 0.1628], ["Co", "4e", 0.25, 0.0037, 0.66], ["Ga", "2b", 0.25, 0.75, 0.1629]], "relaxed_in": "r²SCAN", "starting_structure": "a calculated one from the Open Quantum Materials Database", "slab": {"atoms": 24, "thickness_A": 12.5, "surface_cell": {"a": 4.41, "b": 4.95, "gamma": 90.0}}}, "ground_state": {"method": "r²SCAN", "program": "dft", "energy_above_hull_meV_per_atom": 60, "magnetic_order": "ferromagnetic"}, "notes_on_the_results": {"notes": ["The remaining notes are on the crystal's structure and ground state.", "Another structure of this formula, one built by analogy with a form of Fe₃Ga, in space group Fm-3m, lies 49 meV per atom below the crystal."]}, "run_times": {"this_property": ["The learned potential PET-OMat, first guess at the structure, which DFT may not use (8 atoms): 11 s on 4 vCPUs (Intel Xeon).", "The learned potential PET-OMat, screening and relaxations of candidate slabs, 3 runs (at most 96 atoms): from 28 s (1 face) to 89 s (13 faces) on 16 vCPUs, summing to 2.5 min.", "r²SCAN relaxation in a fixed cell, 4 runs (spin-polarised, cell with vacuum): from 55 s (24 atoms, 72 k-points, 4 steps) to 4.9 min (24 atoms, 81 k-points, 6 steps) on 16 vCPUs (Intel Xeon), summing to 12 min.", "r²SCAN single point, 8 runs (spin-polarised): from 12 s (8 atoms, 2,288 k-points) to 1.7 min (24 atoms, 169 k-points, cell with vacuum) on 16 vCPUs, summing to 6.8 min.", "Together these used 5.6 vCPU-hours.", "These runs were for 4 cuts of its faces together."]}}